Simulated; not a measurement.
{"property": "capture of carriers at a defect's level", "host": "α-Al₂O₃", "formula": "Al2O3", "space_group": "R-3c", "defect": "Y on a site of Al next to Zn on a site of Al", "symbol": "Y_Al–Zn_Al", "level": "(+1/0)", "series": ["Capture at the levels of Y_Al–Zn_Al in α-Al₂O₃", "Capture at the (+1/0) level of Y_Al in α-Al₂O₃, alone and with a neighbouring defect", "Capture at the (+1/0) level of Zn_Al in α-Al₂O₃, alone and with a neighbouring defect"], "method": "Every value is calculated by DFT, and not measured, in our plane-wave PAW DFT code. Each is under its method's name: the screened hybrid HSE06; DD-r²SCAN, which is r²SCAN with a share of 1/ε∞ = 0.322 of unscreened exact exchange; the middle-range hybrid HISS; or plain r²SCAN, whose gap is too narrow. The cell has 190 sites, on r²SCAN's lattice, with one mean-value k-point and smooth cutoffs centred on 510 eV (HSE06 and HISS) and 540 eV (DD-r²SCAN and r²SCAN). Each charge's start came from a search of many sites, shapes and spins in r²SCAN and HSE06, on an earlier build. HSE06 relaxed those starts. To find two states that a downhill path joins, one charge's structure is then given the other charge and relaxed. Each method relaxed both states at those spins, and followed each along the line through the minima, with closed shells kept unpolarised. Lower electronic states were searched for at both minima's structures, and not at the other points. The points take a looser SCF tolerance than the default, which moved a test's energy by under 0.2 meV. Where the carrier leaves its orbital on the defect, the difference of the two curves is extended as a straight line. Levels have Kumagai and Oba's correction (Phys. Rev. B 89, 195205), and count from that method's own band edges. The ions beyond the cell are added, as a second vibration that a point charge displaces, to the relaxation energies, Huang–Rhys factors, light, barriers and cross-sections. Cross-sections follow Alkauskas, Yan and Van de Walle (Phys. Rev. B 90, 075202), on each method's anharmonic curves. All take HSE06's electron–phonon coupling with the bands within 26 meV of the edge, uncorrected for the cell's charge, and a point charge's Sommerfeld factor at HSE06's harmonic mean mass. That analysis is by our own code. There is no spin–orbit coupling, dispersion term, vibrational entropy or narrowing of the gap by vibrations.", "lab_check": {"result": "This kind missed most of the marks that were set before it was compared with measurements. Only its levels passed. The figures are HSE06's, mostly for Si, Ge and GaN, and no gate oxide or silicon nitride was checked.", "levels": "Passed in HSE06 and DD-r²SCAN, and missed in the other two. 55 of 57 were found, and missed by 0.13 eV on average (10% of the gap), and by up to 0.67. DD-r²SCAN's missed by 0.13, HISS's by 0.18 and r²SCAN's by 0.28. Differences within a host missed by 0.14 eV, which is 90% of their mean size, though those over 0.2 eV had the right sign in 93% of pairs. The only three in oxides (Ga₂O₃ and ZnO) were all about 0.4 eV too shallow (34 to 71% of their depth). HSE06's gaps of GaN and AlN are 8% too narrow, and the other hybrids' 5 to 16% too wide. Oxides' gaps may be further off.", "relaxation_energies": "Missed. 20 were too large by 0.17 eV on average (53% of the measured mean), as an offset and not a factor, and the other hybrids' were larger still. In GaN about 0.07 eV of that comes from how the measured ones are defined. Changes within a host were good to 28%, and those over 0.1 eV had the right sign in 96% of pairs. Ten phonon energies were 37% too low, largely as they leave out the ions beyond the cell.", "light": "Missed. All 16 energies were too low, by 0.45 eV on average (17%; DD-r²SCAN's missed by 12% and HISS's by 11%) and by up to 1.3 in ZnO, though changes over 0.2 eV within a host all had the right sign. Ten widths in GaN were within 11% on average, but their order was unreliable.", "cross_sections": "Missed badly. 30 of 44 got a value. The 16 that release under three times their relaxation energy were off by a median factor of 10, and by up to 10⁵. The other 14 were off by a median factor of about 6,000, and by up to 10¹⁰ or more, nearly all too low, as were all 7 at attractive centres.", "barriers": "Missed. The cross-sections' own had a value for only 11, which missed by 0.02 eV on average, or as much as their size. Of the 16 classical barriers on the curves, 8 were under 0.1 eV, and the rest were 0.12 to 2.3 eV. So a high barrier or a small cross-section here doesn't show that the real capture is slow."}, "known_error": "A random sample, of 69 levels of 25 defects, was repeated in HSE06 in a cell about twice as large, at one k-point. In gaps over 2 eV the levels moved by 0.3% of the gap on average, the relaxation energies by 1.5% of their mean and the barriers by 5% of theirs. In narrower gaps those were 1.3%, 7% and 27%, the last mostly in a few cases. Cross-sections typically moved under twofold, but at worst by over 10⁵ (in Ge). By the later, fuller set of those repeats, about one in nine distances between the minima, and one in seven Huang–Rhys factors, moved by 10% or more. Searching 26 crossings in all coordinates changed their barriers by about 20% of their mean, and lowered 5 by over 0.1 eV. In a small cell, VASP's HSE06 repeated 172 sums of the two relaxation energies to 0.3% of their mean in the wider gaps, and to 0.5% in the narrower. In one more it ended in another electronic state, and was 55% higher. A barrier that rests on an extended curve is rough. Searching 61 defects again, with three times the random moves, found a lower state at 7 of their 183 stable charges (4%).", "definitions": "Q is the mass-weighted distance along the straight line from the higher charge's minimum (x = 0) to the lower's (x = 1). A charge's relaxation energy is its energy at the other's structure above its own minimum. Its phonon energy is from the cell's curvature along Q about that minimum, and its Huang–Rhys factor counts the phonons in its relaxation. A barrier on the curves is the least classical energy at which the two states meet, with the carrier at its band's edge. Tunnelling or a crossing off the line can make a real activation energy far lower, and a repulsive centre's field adds to it. Marcus's is (released − λ)²/4λ, for the mean relaxation energy λ, where the two are within twofold. A capture is inverted if it releases more than the final charge's relaxation energy. Light's energies are vertical ones, between the level and that band's edge. They're given where they lie in the gap and both charges keep the carrier on the defect, and don't show that it glows. A width is at half height, for a Gaussian. It takes one vibration along the line for all those in the cell, and so is narrower than they would give wherever soft and stiff ones both take part. A cross-section is for direct capture by many phonons alone, into one final structure, and is the coefficient over √(3kT/m), with the density-of-states mass. It leaves out capture through excited or hydrogen-like states, other vibrations, Auger capture and light, so a real one can be far larger. The carrier is taken to be in its band, though many oxides trap holes by themselves. A host's atom between the sites, with an empty site beside it, has sometimes just swung aside by about 1 Å, with its bonds whole. A small v is a vacancy.", "notes_with_values_in_HSE06_unless_they_name_another_method": ["Some of these results are doubtful; see the notes after them."], "band_gap_eV": {"HSE06": 8.11, "DD-r²SCAN": 10.15, "HISS": 9.45, "r²SCAN": 7.15}, "level_above_valence_band_eV": {"HSE06": 0.68, "DD-r²SCAN": 1.73, "HISS": 1.19, "r²SCAN": 0.22}, "distance_between_the_minima_u½Å": {"HSE06": 1.94, "DD-r²SCAN": 2.23, "HISS": 2.18, "r²SCAN": 0.88}, "longest_move_of_an_atom_Å": {"HSE06": 0.15, "DD-r²SCAN": 0.18, "HISS": 0.18, "r²SCAN": 0.06}, "part_of_each_relaxation_energy_from_ions_beyond_the_cell_eV": 0.39, "states": [{"charge": 1, "net_spin_μB": 2, "structure_in_HSE06": "One Zn lies 0.40 Å from a 6-fold site of Al, with 4 O at 1.87 to 2.05 Å. One Y lies 0.37 Å from a 6-fold site of Al, with 8 O at 2.07 to 3.03 Å. Those two atoms are 3.44 Å apart.", "relaxation_energy_eV": {"HSE06": 0.89, "DD-r²SCAN": 1.35, "HISS": 1.29, "r²SCAN": 0.58}, "phonon_energy_meV": {"HSE06": 41, "DD-r²SCAN": 44, "HISS": 45, "r²SCAN": 47}, "Huang_Rhys_factor": {"HSE06": 16.0, "DD-r²SCAN": 25.0, "HISS": 24.0, "r²SCAN": 7.5}}, {"charge": 0, "net_spin_μB": 1, "structure_in_HSE06": "One Zn lies on a 6-fold site of Al, with 6 O at 1.90 to 2.42 Å. One Y lies 0.36 Å from a 6-fold site of Al, with 8 O at 2.07 to 3.04 Å. Those two atoms are 3.38 Å apart.", "relaxation_energy_eV": {"HSE06": 1.44, "DD-r²SCAN": 1.72, "HISS": 1.71, "r²SCAN": 0.67}, "phonon_energy_meV": {"HSE06": 50, "DD-r²SCAN": 49, "HISS": 50, "r²SCAN": 55}, "Huang_Rhys_factor": {"HSE06": 24.0, "DD-r²SCAN": 31.0, "HISS": 30.0, "r²SCAN": 8.7}}], "electron_capture": {"reaction": "Y_Al–Zn_Al(+1) + e⁻ → Y_Al–Zn_Al(0)", "centre": "attractive", "energy_released_eV": {"HSE06": 7.44, "DD-r²SCAN": 8.42, "HISS": 8.25, "r²SCAN": 6.93}, "barrier_rests_on_an_extended_curve_in": "HSE06, DD-r²SCAN, HISS and r²SCAN", "barrier_on_the_curves_eV": {"HSE06": "over 2.5", "DD-r²SCAN": "over 2.5", "HISS": "over 2.5", "r²SCAN": "over 2.5"}, "Marcus's_barrier_eV": {"HSE06": "over 2.5", "DD-r²SCAN": "over 2.5", "HISS": "over 2.5", "r²SCAN": "over 2.5"}, "emitted_light_eV": {"HSE06": 5.99, "DD-r²SCAN": 6.7, "HISS": 6.54, "r²SCAN": 6.25}, "its_width_at_0_K_eV": {"HSE06": 0.7, "DD-r²SCAN": 0.76, "HISS": 0.77, "r²SCAN": 0.58}, "absorbed_light_that_frees_the_carrier_eV": {"DD-r²SCAN": 9.77}, "doubts_on_the_cross_section": "In HSE06 the capture releases over three times its relaxation energy, where one vibration gives far too little, and other routes usually take over. An attractive centre often captures much faster through its hydrogen-like states.", "direct_multiphonon_cross_section_at_300_K_cm²": {"HSE06": "under 1e-24", "DD-r²SCAN": "under 1e-24", "HISS": "under 1e-24"}, "in_HSE06": {"coupling_eV_per_u½Å": 0.028, "coupling_taken_at": "Y_Al–Zn_Al(0)", "Sommerfeld_factor_at_300_K": 10.0}}, "hole_capture": {"reaction": "Y_Al–Zn_Al(0) + h⁺ → Y_Al–Zn_Al(+1)", "centre": "neutral", "energy_released_eV": {"HSE06": 0.68, "DD-r²SCAN": 1.73, "HISS": 1.19, "r²SCAN": 0.22}, "barrier_on_the_curves_eV": {"HSE06": 0.02, "DD-r²SCAN": 0.07, "HISS": 0.0, "r²SCAN": 0.06}, "Marcus's_barrier_eV": {"HSE06": 0.05, "DD-r²SCAN": 0.01, "HISS": 0.02, "r²SCAN": 0.06}, "emitted_light_eV": {"DD-r²SCAN": 0.38}, "absorbed_light_that_frees_the_carrier_eV": {"HSE06": 2.12, "DD-r²SCAN": 3.45, "HISS": 2.9, "r²SCAN": 0.9}, "direct_multiphonon_cross_section_at_300_K_cm²": {"HSE06": 1.7e-16, "DD-r²SCAN": 8.2e-17, "HISS": 2.8e-16}, "its_range_among_the_hybrids_in_decades": 0.5, "in_HSE06": {"coupling_eV_per_u½Å": 0.0043, "coupling_taken_at": "Y_Al–Zn_Al(+1)", "Sommerfeld_factor_at_300_K": 1.0, "coefficient_at_300_K_cm³_per_s": 1.3e-09, "cross_section_cm²": {"150 K": 2.4e-16, "450 K": 1.3e-16}, "its_activation_energy_near_300_K_eV": -0.02}}, "agreement_between_methods": {"the_level_lies": {"in the gap's lower half": "HSE06, DD-r²SCAN, HISS and r²SCAN"}, "the_lower_barrier_on_the_curves_is": {"the hole's": "HSE06, DD-r²SCAN, HISS and r²SCAN"}, "the_electron's_capture_is": {"inverted": "HSE06, DD-r²SCAN, HISS and r²SCAN"}, "the_hole's_capture_is": {"not inverted": "HSE06, HISS and r²SCAN", "inverted": "DD-r²SCAN"}, "range_of_λ_among_the_hybrids_as_percent_of_its_mean": 26}, "atoms_in_HSE06": {"orbital_that_takes_the_carrier": "By Löwdin's projections at x = 0.5 and one k-point, which can make like atoms differ, it has 54% on O11 (mostly p), 12% on O13 (mostly p) and 5% on O4 (mostly p), and 4% on the half of the atoms that is furthest from the defect.", "bonds_and_near_distances_that_change_most_Å_from_+1_to_0": ["O11–Zn1 2.512 → 2.241", "Al1–O11 2.111 → 1.967", "Al2–O12 1.905 → 2.033", "Al2–O11 1.979 → 1.867", "Al3–O14 1.872 → 1.965", "Al4–O13 2.042 → 1.961"], "columns": "atom | place at x = 0, in Å from the defect's middle | move to x = 1, in Å | moments at x = 0 and 1, in μB | Bader charges likewise", "nearest_atoms": ["Zn1 | 1.14 -0.66 1.10 | 0.04 0.03 -0.13 | 0.03 0.02 | 1.36 1.38", "Y1 | -1.14 0.66 -1.10 | 0.00 0.01 -0.01 | 0.02 0.01 | 2.22 2.21", "O1 | 2.96 -0.75 1.53 | 0.01 -0.03 0.04 | 0.03 0.01 | -1.60 -1.62", "O2 | 0.17 -2.19 1.64 | 0.01 0.02 -0.01 | 0.01 0.00 | -1.62 -1.64", "O3 | 0.36 1.02 1.51 | -0.01 -0.02 0.02 | 0.01 0.01 | -1.62 -1.63", "O4 | 0.06 -1.01 -0.60 | -0.08 -0.04 -0.03 | 0.22 0.17 | -1.41 -1.46", "O5 | -3.15 0.64 -0.59 | 0.00 0.00 0.01 | 0.00 0.00 | -1.65 -1.65", "O6 | -0.34 2.50 -0.58 | 0.01 0.00 0.00 | 0.00 0.00 | -1.65 -1.65", "O7 | -1.98 -0.57 -2.83 | -0.01 0.00 0.00 | 0.00 0.00 | -1.67 -1.67", "O8 | 0.34 0.68 -2.84 | -0.02 0.01 -0.02 | 0.02 0.00 | -1.66 -1.68", "O9 | -1.92 2.05 -2.81 | -0.01 0.01 0.00 | 0.00 0.00 | -1.67 -1.68", "O10 | 2.05 -1.99 -0.82 | 0.01 -0.03 0.02 | 0.62 0.62 | -1.15 -1.15", "O11 | 1.93 0.80 -0.79 | -0.04 -0.12 0.08 | 0.68 0.00 | -1.09 -1.67", "Al1 | 1.24 -0.72 -2.08 | 0.01 0.06 0.08 | 0.01 0.01 | 2.59 2.59", "Al2 | 1.21 2.27 0.31 | 0.05 -0.12 -0.07 | 0.01 0.00 | 2.59 2.59", "Al3 | 3.68 0.75 -1.50 | -0.12 0.00 0.04 | 0.01 0.00 | 2.59 2.59", "O12 | 0.46 3.46 1.60 | 0.01 -0.01 -0.01 | 0.00 0.00 | -1.72 -1.72", "O13 | 2.81 1.99 -2.74 | 0.03 0.02 -0.07 | 0.14 0.00 | -1.62 -1.73", "Al4 | 3.56 0.71 -4.15 | 0.00 0.03 0.03 | 0.00 0.00 | 2.59 2.59", "O14 | 5.04 0.73 -2.79 | -0.02 0.01 0.01 | 0.00 0.00 | -1.73 -1.72"]}, "curves_in_HSE06": {"columns": "x | Q in u½Å | the cell's energy in eV above its own minimum, of Y_Al–Zn_Al(+1) | of Y_Al–Zn_Al(0). Brackets mark a point that the curve leaves out, as one charge's electrons are changing their state there or before it, and a dash one that wasn't obtained.", "points": ["-1.69 | -3.28 | 2.610 | –", "-1.26 | -2.44 | 1.408 | –", "-0.84 | -1.63 | 0.611 | –", "-0.45 | -0.86 | 0.165 | (1.868)", "0.00 | 0.00 | 0.000 | 1.050", "0.25 | 0.49 | 0.046 | 0.611", "0.50 | 0.97 | 0.167 | 0.277", "0.75 | 1.46 | 0.326 | 0.070", "1.00 | 1.94 | 0.492 | 0.000", "1.35 | 2.63 | (0.781) | 0.148", "1.71 | 3.32 | (1.285) | 0.612", "2.06 | 4.00 | – | 1.416", "2.41 | 4.69 | – | 2.622"]}, "host_crystal": {"primitive_cell_Å": ["-4.7596 0.0000 0.0000", "2.3798 -4.1219 0.0000", "-2.3798 1.3740 4.3321"], "supercell_matrix": [[-2, -3, -1], [0, 2, -1], [3, 0, -1]], "nearest_image_Å": 12.7, "means_over_directions_in_r²SCAN": {"optical_permittivity": 3.1, "static_permittivity": 10.1, "mean_longitudinal_optical_phonon_meV": 108}, "masses_of_one_band_and_valley_in_HSE06": {"electron": {"density_of_states": 0.38, "harmonic_mean": 0.38}, "hole": {"density_of_states": 2.1, "harmonic_mean": 0.9}}}, "notes_on_the_results": {"notes_with_values_in_HSE06_unless_they_name_another_method": ["In DD-r²SCAN the carrier moves to other atoms on the way to the valence band, and the curves follow it. Its first orbital might give a lower barrier.", "In r²SCAN an atom ended over 0.25 Å from its start, so the values are for another structure than HSE06's."]}, "run_times": ["HSE06 relaxation and search for lower electronic states in our DFT code, 3 runs (190 atoms): 25 to 32 s each on one H100.", "HSE06 in our DFT code: both charges' relaxations, the points of both curves, and the searches for lower electronic states (190 atoms): 228 s on one H100.", "HSE06 relaxation of the perfect supercell, and band edges in the primitive cell, in our DFT code (190 atoms): 22 s on one H200.", "HSE06 electron–phonon couplings with the band edges in our DFT code (190 atoms): 151 s on one H100.", "DD-r²SCAN in our DFT code: both charges' relaxations, the points of both curves, and the searches for lower electronic states (190 atoms): 300 s on one H100.", "DD-r²SCAN relaxation of the perfect supercell, and band edges in the primitive cell, in our DFT code (190 atoms): 14 s on one H200.", "HISS in our DFT code: both charges' relaxations, the points of both curves, and the searches for lower electronic states (190 atoms): 382 s on one H100.", "HISS relaxation of the perfect supercell, and band edges in the primitive cell, in our DFT code (190 atoms): 28 s on one H200.", "r²SCAN in our DFT code: both charges' relaxations, the points of both curves, and the searches for lower electronic states (190 atoms): 758 s on 32 vCPUs (Intel Xeon 6975P-C).", "r²SCAN relaxation of the perfect supercell, and band edges in the primitive cell, in our DFT code (190 atoms): 12 s on 32 vCPUs (AMD EPYC)."]}